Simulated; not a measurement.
{"formula": "Er3B5O12", "space_group": "Pmna", "property": "effective masses", "method": {"name": "r²SCAN without spin–orbit coupling or phonons, as the bare bands' conductivity masses, averaged over each edge's carriers at 300 K", "program": "Our DFT code and BoltzTraP2 26.3.1"}, "notes": ["A carrier's mass is the harmonic mean over directions.", "The distance to the next band is the least at one k-point, among the states within 0.1 eV of the edge.", "A density-of-states mass gives the effective density of states at 300 K, and can lie under the conductivity mass where a band isn't parabolic.", "Real 4f levels, which are left out, can lie within the gap, and then take the place of a band edge.", "Coordinates of k are in the reciprocal axes of the conventional cell.", "The remaining notes are on the crystal's structure and ground state.", "The measured crystal that matches it was made under high pressure, and may be only metastable at normal pressure.", "Er is calculated as trivalent, with its 4f electrons held in the core, so their moment and levels are left out. Its PAW file is pslibrary's, regenerated with an added f projector that was set by agreement with VASP.", "The gap in r²SCAN is usually too narrow, but the 4f levels that are left out, above all Pr's and Tb's, can really lie inside a wide gap, and make the real one narrower still."], "caution": "Some of these results are doubtful; see the notes after them.", "structure": {"cell": {"a": 12.783, "b": 4.592, "c": 12.456}, "sites": [["Er", "4e", 0.1324, 0, 0], ["Er", "8i", 0.1354, -0.0008, 0.3067], ["B", "4f", 0.3384, 0.5, 0], ["B", "4h", 0, 0.4565, 0.6256], ["B", "4h", 0, 0.4619, 0.8498], ["B", "8i", 0.2019, 0.469, 0.1511], ["O", "4g", 0.25, 0.3428, 0.25], ["O", "4h", 0, 0.242, 0.929], ["O", "4h", 0, 0.2417, 0.3611], ["O", "4h", 0, 0.3047, 0.7379], ["O", "8i", 0.0958, 0.335, 0.5738], ["O", "8i", 0.095, 0.3412, 0.1456], ["O", "8i", 0.2042, 0.2217, 0.8484], ["O", "8i", 0.2332, 0.3105, 0.4353]], "relaxed_in": "r²SCAN", "starting_structure": "a measured one from the Crystallography Open Database"}, "values": {"electron_mass_mₑ": 1.6, "electron_masses_by_direction_mₑ": {"along b": 1.4, "along a": 1.5, "along c": 2.0}, "electron_density_of_states_mass_mₑ": 1.4, "effective_density_of_conduction_states_at_300_K_per_cm3": 4.3e+19, "conduction_bottom_at": "Γ", "distance_to_the_next_conduction_band_eV": 0.06, "hole_mass_mₑ": 5.3, "hole_masses_by_direction_mₑ": {"along c": 2.3, "along b": 14, "along a": 17}, "hole_density_of_states_mass_mₑ": 7.3, "effective_density_of_valence_states_at_300_K_per_cm3": 4.9e+20, "valence_top_at": "near k = (0, 0.38, 0)", "distance_to_the_next_valence_band_eV": 0.0}, "ground_state": {"method": "r²SCAN", "program": "our DFT code", "energy_above_hull_meV_per_atom": 10, "magnetic_order_without_4f_moments": "none"}, "notes_on_the_results": {"on_the_method": {"known_error": "We have no test on bands as narrow as its holes', whose masses depend strongly on the functional, and whose real carriers often hop as small polarons."}}, "run_times": {"this_property": ["Our DFT code, r²SCAN single point with band energies, 6 runs (80 atoms, 12 k-points): from 15 s (bands at 4 k-points) to 4.2 min (bands at 320 k-points) on 16 vCPUs (AMD EPYC), summing to 12 min.", "BoltzTraP2, band interpolation and Boltzmann transport (80 atoms, 16 bands, 337 irreducible k-points): 11 s on 4 vCPUs (AMD EPYC).", "Together these used 3.3 vCPU-hours."]}}